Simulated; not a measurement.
{"series": "Rh(CH2CHCH2)3*, on the clean faces of conductors", "what_changes": "the face", "about": "These values are gathered from the members' own records, and the series may have further members that aren't given here. A pair of members is compared in the methods that have both. The methods disagree on it if two put it in opposite orders, each by more than any stated margin, and it's otherwise too close to tell if one is within that margin. Signs are counted likewise. A percentage is null where the mean size is within the margin. Agreement between methods doesn't show that they're right.", "quantities": [{"quantity": "the energy of Rh(CH2CHCH2)3(g) → Rh(CH2CHCH2)3*, in eV", "methods_and_checks": ["Plane-wave PAW DFT. rev-vdW-DF2 made the structures and vibrations, from starts that learned potentials proposed, and r²SCAN+rVV10, optB88-vdW and RPBE are single points on those structures. optB88-vdW is close kin to rev-vdW-DF2, so their agreement shows little, and RPBE has no dispersion, so it binds large fragments too weakly. A star marks what is adsorbed. Each fragment is alone in its cell on a clean face, where a film that grows is crowded and rough. Energies are electronic, with no zero-point energy unless they say so. Against 9 binding energies of H, O and small molecules on Ru, Rh and Ir, derived from measurements, the mean absolute error was 0.33 eV (29% of the mean size) in rev-vdW-DF2, 0.49 (43%) in r²SCAN+rVV10, 0.33 (29%) in optB88-vdW and 0.29 (25%) in RPBE. In rev-vdW-DF2, all of them were too strong. RPBE's error is mostly that of NH₃ and two alkanes, which it binds too weakly or not at all. In rev-vdW-DF2, 7 differences between them of over 0.2 eV (0.61 on average) were 25% off, and 100% had the right sign. So rev-vdW-DF2 missed our pass mark (0.2 eV and 25%, with differences under 50% off and 85% right in sign). Trends between faces are barely tested. No measured case had a halogen, a precursor or a large ligand, or was on Mo or a compound. In all 26 whole reactions that were checked against tabulated enthalpies (of metal halides, carbonyls and RuO₄), all four methods put the way from the gaseous precursor to the film too far uphill, by a mean 1.6 to 1.9 eV a molecule (47% to 57% of the mean size). Their spread doesn't show this error, and how it's shared among the steps is unknown."], "members": [{"member": "MnP-type RhSi(011)", "rev-vdW-DF2": -1.28, "r²SCAN+rVV10": -1.51, "optB88-vdW": -1.42, "RPBE": -0.2}, {"member": "Rh(100)", "note": "It is 0.22 eV higher in rev-vdW-DF2 in the lowest pose found with no bond past the usual limit.", "rev-vdW-DF2": -4.21, "r²SCAN+rVV10": -4.93, "optB88-vdW": -4.09, "RPBE": -1.49}, {"member": "Rh(111)", "rev-vdW-DF2": -2.86, "r²SCAN+rVV10": -3.39, "optB88-vdW": -2.84, "RPBE": -0.22}, {"member": "Rh(211)", "note": "In DFT 2 of its 4 starts didn't stay whole, and the lowest of those became Rh(CH2CHCH2)2* + CH2CHCH2*, so this minimum may be a high and short-lived one, whose energy is no guide to how strongly the face binds it.", "rev-vdW-DF2": -4.3, "r²SCAN+rVV10": -4.99, "optB88-vdW": -4.16, "RPBE": -1.69}, {"member": "RhAl(110)", "rev-vdW-DF2": -0.8, "r²SCAN+rVV10": -1.04, "optB88-vdW": -0.82, "RPBE": 0.41}], "agreement": {"margin": 0.05, "all methods but RPBE": {"on_each_member's_sign": {"agree": 5, "disagree": 0}, "on_each_pair's_order": {"agree": 10, "disagree": 0}}, "all methods": {"on_each_member's_sign": {"agree": 4, "disagree": 1}, "on_each_pair's_order": {"agree": 9, "disagree": 0, "too_close_to_tell": 1}}, "r²SCAN+rVV10 against rev-vdW-DF2": {"on_each_member's_sign": {"agree": 5, "disagree": 0}, "on_each_pair's_order": {"agree": 10, "disagree": 0}, "mean_difference": -0.482, "mean_absolute_difference_as_percent_of_the_mean_size": 17.9, "mean_absolute_difference_in_changes_between_members_as_percent_of_their_mean_size": 14.4}, "optB88-vdW against rev-vdW-DF2": {"on_each_member's_sign": {"agree": 5, "disagree": 0}, "on_each_pair's_order": {"agree": 10, "disagree": 0}, "mean_difference": 0.024, "mean_absolute_difference_as_percent_of_the_mean_size": 3.3, "mean_absolute_difference_in_changes_between_members_as_percent_of_their_mean_size": 7.0}, "RPBE against rev-vdW-DF2": {"on_each_member's_sign": {"agree": 4, "disagree": 1}, "on_each_pair's_order": {"agree": 9, "disagree": 0, "too_close_to_tell": 1}, "mean_difference": 2.05, "mean_absolute_difference_as_percent_of_the_mean_size": 76.3, "mean_absolute_difference_in_changes_between_members_as_percent_of_their_mean_size": 47.4}}}]}